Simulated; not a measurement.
{"formula": "Sr2Ca2Bi2S", "space_group": "I4/mmm", "property": "electronic permittivity and Born charges", "method": {"name": "HSE06 perturbation theory, with the ions held, on the structure from r²SCAN+rVV10", "program": "dft", "known_error": "In our tests of HSE06 on 19 crystals without moments, the electronic permittivity was typically 2% from the measured one, and at worst 35% too low."}, "notes": ["The indices and the reflectance, at normal incidence, hold well below the gap and above the vibrations, and the polarisability is by Clausius and Mossotti's relation. A single permittivity is a mean over directions, and the single index and the reflectance follow from the mean electronic permittivity. The principal indices are listed lowest first, and the birefringence is their spread.", "Tensors have x along a and y in the plane of a and b, and a Born tensor is that of the atom at its site's listed position, with a row for each direction of the field.", "The structure's stability wasn't tested in HSE06.", "The values leave out spin–orbit coupling.", "The remaining notes are on the crystal's structure and ground state.", "Without spin–orbit coupling, the gap in r²SCAN+rVV10 of a compound of Pb, Bi or Po can be far wider than the real one, as it is in PbTe and Bi₂Te₃.", "With spin–orbit coupling a gap in r²SCAN+rVV10 is usually too narrow, so it needn't be nearer the real one than the gap without."], "caution": "Some of these results are doubtful; see the notes after them.", "structure": {"cell": {"a": 5.201, "c": 17.346}, "sites": [["Sr", "4e", 0, 0, 0.1738], ["Ca", "4c", 0, 0.5, 0], ["Bi", "4e", 0, 0, 0.3684], ["S", "2a", 0, 0, 0]], "relaxed_in": "r²SCAN+rVV10", "starting_structure": "a calculated one from the Alexandria database"}, "values": {"electronic_permittivity": 9.01, "refractive_index": 3.0, "principal_refractive_indices": [2.931, 3.037, 3.037], "birefringence": 0.105, "reflectance_below_the_gap": 0.25, "electronic_polarisability_Å3_per_formula_unit": 40.8, "electronic_permittivity_tensor": [[9.22, 0, 0], [0, 9.22, 0], [0, 0, 8.59]], "born_charges_e": [{"site": "Sr", "mean": 2.43, "tensor": [[2.49, 0, 0], [0, 2.49, 0], [0, 0, 2.31]]}, {"site": "Ca", "mean": 2.32, "tensor": [[2.88, 0, 0], [0, 2.05, 0], [0, 0, 2.04]]}, {"site": "Bi", "mean": -3.17, "tensor": [[-3.25, 0, 0], [0, -3.25, 0], [0, 0, -2.99]]}, {"site": "S", "mean": -3.17, "tensor": [[-3.4, 0, 0], [0, -3.4, 0], [0, 0, -2.71]]}]}, "ground_state": {"method": "r²SCAN+rVV10", "program": "dft", "energy_above_hull_meV_per_atom": 0, "magnetic_order": "none"}, "notes_on_the_results": {"notes": ["Those differ slightly, which adds to the error of any difference between the runs, and can by itself fail a check.", "The field's first k-mesh was too coarse, so HSE06's response is from a finer one.", "Where the gap without exact exchange is narrow or closed, as it is here, HSE06's electronic permittivity can be far off."]}, "run_times": {"this_property": ["HSE06 single point (7 atoms, 36 k-points): 12 s on 16 vCPUs (Intel Xeon).", "HSE06 DFPT permittivity and Born charges with their ground state (7 atoms, 36 k-points): 5.1 min on 16 vCPUs (AMD EPYC).", "r²SCAN DFPT permittivity and Born charges with their ground state (7 atoms, 36 k-points): 75 s on 4 vCPUs (Intel Xeon).", "r²SCAN DFPT permittivity and Born charges with their ground state (7 atoms, 100 k-points, 8×8×8 k-mesh for the density and further k-points of its own for the field's response): 34 s on 16 vCPUs (AMD EPYC).", "HSE06 DFPT permittivity and Born charges with their ground state (7 atoms, 147 k-points, further k-points of its own for the field's response): 3.7 min on 32 vCPUs (AMD EPYC).", "Together these used 3.6 vCPU-hours."]}}